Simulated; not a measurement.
{"formula": "Sc3PdAu2In3", "space_group": "P-62m", "property": "shifts of the vibrations at Γ with pressure", "method": {"name": "harmonic modes at Γ, from force constants by perturbation theory in r²SCAN, in cells with 2% less and more volume, with the shape and atoms relaxed", "program": "The DFT code, with our own scripts for the modes and their slopes", "known_error": "In our only test on a metal, Sb, the slope was nearly twice the measured one, while in 14 insulators without moments, half of 62 measured slopes, all under 10 cm⁻¹ per GPa, were met within 0.4."}, "notes": ["A Grüneisen parameter is −d ln ν/d ln V, and a slope is that times the frequency over the bulk modulus, both at zero pressure and 0 K.", "In our tests, two codes' Grüneisen parameters differed by up to 0.15 for lines above 170 cm⁻¹, and mostly by up to 0.4 for those from 90 to 150, and none under 90 was compared. For a line near 90 cm⁻¹ that pressure softens fast, they were −5.9 and −4.4.", "In our tests on 20 non-magnetic metals in r²SCAN, 1.5 times the k-points along each axis changed the highest line's Grüneisen parameter by 3% or less in 18, and by 10 and 14% in the other two.", "The k-points can move a metal's low modes far: in our tests a denser mesh raised one by half in one metal, and made a large imaginary one real in another.", "The values leave out spin–orbit coupling."], "caution": "Some of these results are doubtful; see the notes after them.", "values": {"highest_mode_slope_cm-1_per_GPa": 4.9, "highest_mode_gruneisen_parameter": 2.36, "least_gruneisen_parameter_of_modes_from_50_cm-1": 1.4, "modes": [{"frequency_cm-1": 74, "symmetry": "A1″", "allowed_in": "neither Raman nor infrared", "gruneisen_parameter": 2.3, "slope_cm-1_per_GPa": 1.7, "kinetic_energy_and_motion": "Au 100%"}, {"frequency_cm-1": 76, "symmetry": "E′", "allowed_in": "Raman and infrared", "gruneisen_parameter": 1.4, "slope_cm-1_per_GPa": 1.1, "kinetic_energy_and_motion": "Au 51%, In 33%, Pd 15%"}, {"frequency_cm-1": 78, "symmetry": "A2″", "allowed_in": "infrared", "gruneisen_parameter": 1.7, "slope_cm-1_per_GPa": 1.3, "kinetic_energy_and_motion": "Au 54%, In 33%"}, {"frequency_cm-1": 99, "symmetry": "A2′", "allowed_in": "neither Raman nor infrared", "gruneisen_parameter": 2.5, "slope_cm-1_per_GPa": 2.5, "kinetic_energy_and_motion": "In 80%, Sc 20%"}, {"frequency_cm-1": 108, "symmetry": "E′", "allowed_in": "Raman and infrared", "gruneisen_parameter": 1.9, "slope_cm-1_per_GPa": 2.0, "kinetic_energy_and_motion": "Au 60%, Pd 24%"}, {"frequency_cm-1": 109, "symmetry": "E″", "allowed_in": "Raman", "gruneisen_parameter": 1.5, "slope_cm-1_per_GPa": 1.6, "kinetic_energy_and_motion": "In 99%"}, {"frequency_cm-1": 118, "symmetry": "A1′", "allowed_in": "Raman", "gruneisen_parameter": 1.9, "slope_cm-1_per_GPa": 2.3, "kinetic_energy_and_motion": "In 63%, Sc 37%"}, {"frequency_cm-1": 140, "symmetry": "E′", "allowed_in": "Raman and infrared", "gruneisen_parameter": 2.1, "slope_cm-1_per_GPa": 3.0, "kinetic_energy_and_motion": "In 47%, Au 40%"}, {"frequency_cm-1": 164, "symmetry": "E″", "allowed_in": "Raman", "gruneisen_parameter": 2.1, "slope_cm-1_per_GPa": 3.5, "kinetic_energy_and_motion": "Sc 99%"}, {"frequency_cm-1": 167, "symmetry": "E′", "allowed_in": "Raman and infrared", "gruneisen_parameter": 2.6, "slope_cm-1_per_GPa": 4.3, "kinetic_energy_and_motion": "Sc 77%"}, {"frequency_cm-1": 168, "symmetry": "A2″", "allowed_in": "infrared", "gruneisen_parameter": 1.6, "slope_cm-1_per_GPa": 2.6, "kinetic_energy_and_motion": "Pd 57%, Sc 36%"}, {"frequency_cm-1": 176, "symmetry": "E′", "allowed_in": "Raman and infrared", "gruneisen_parameter": 2.23, "slope_cm-1_per_GPa": 3.9, "kinetic_energy_and_motion": "In 37%, Pd 35%, Sc 26%"}, {"frequency_cm-1": 182, "symmetry": "A2″", "allowed_in": "infrared", "gruneisen_parameter": 1.8, "slope_cm-1_per_GPa": 3.3, "kinetic_energy_and_motion": "Sc 51%, In 27%, Pd 20%"}, {"frequency_cm-1": 202, "symmetry": "E′", "allowed_in": "Raman and infrared", "gruneisen_parameter": 2.02, "slope_cm-1_per_GPa": 4.1, "kinetic_energy_and_motion": "Sc 72%, In 22%"}, {"frequency_cm-1": 204, "symmetry": "A1′", "allowed_in": "Raman", "gruneisen_parameter": 2.16, "slope_cm-1_per_GPa": 4.4, "kinetic_energy_and_motion": "Sc 63%, In 37%"}, {"frequency_cm-1": 210, "symmetry": "A2′", "allowed_in": "neither Raman nor infrared", "gruneisen_parameter": 2.36, "slope_cm-1_per_GPa": 4.9, "kinetic_energy_and_motion": "Sc 80%, In 20%"}], "bulk_modulus_GPa": 100, "percent_change_of_axes_for_1_percent_of_volume": {"a": 0.18, "c": 0.64}}, "structure": {"cell": {"a": 7.681, "c": 3.505}, "sites": [["Sc", "3f", 0.3947, 0, 0], ["Pd", "1a", 0, 0, 0], ["Au", "2d", "1/3", "2/3", 0.5], ["In", "3g", 0.7304, 0, 0.5]], "relaxed_in": "r²SCAN", "starting_structure": "a calculated one from the Open Quantum Materials Database"}, "ground_state": {"method": "r²SCAN", "program": "dft", "energy_above_hull_meV_per_atom": 0, "magnetic_order": "none"}, "notes_on_the_results": {"notes": ["If it's really a metal, free electrons largely hide the infrared lines.", "A separate calculation of its harmonic spectrum, by frozen waves, found no imaginary mode at its own wavevectors."]}, "run_times": {"this_property": ["r²SCAN relaxation in a fixed cell, 7 runs (9 atoms, 686 k-points): from 11 s (1 step) to 46 s (4 steps) on 16 vCPUs (Intel Xeon), summing to 2.5 min.", "r²SCAN DFPT Γ-point phonons with their ground state, 3 runs (9 atoms, 686 k-points): 34 to 43 min each on 16 vCPUs (Intel Xeon), summing to 1.9 h.", "Together these used 32 vCPU-hours."]}}